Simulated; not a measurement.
{"series": "2 F, at the vacancy that O134 leaves in a stack of amorphous Al₂O₃ on amorphous InGa₃Zn₂O₈, and in stacks made from the same glass, by the channel's share of In among In and Ga", "what_changes": "the channel's share of In among In and Ga, and with it the glass's own bonds and built-in field, as it rearranged when its cations were replaced. So a change between members is partly an accident of this small cell, and needn't have the sign of the mean over a film", "about": "These values are gathered from the members' own records, and the series may have further members that aren't given here. A pair of members is compared in the methods that have both. The methods disagree on it if two put it in opposite orders, each by more than any stated margin, and it's otherwise too close to tell if one is within that margin. Signs are counted likewise. A percentage is null where the mean size is within the margin. Agreement between methods doesn't show that they're right.", "quantities": [{"quantity": "the binding energy against the free atoms or radicals, in eV, with the Fermi level at mid-gap in the material that each member names", "methods_and_checks": [{"for": ["50%: a vacancy of O, with amorphous InGaZnO₄"], "about": "Plane-wave PAW DFT, with waves that fade out about a cutoff of 510 eV and end at 561, the one k-point (¼, ¼, ¼) and 0.01 eV of Gaussian smearing. The meta-GGA r²SCAN and the screened hybrid HSE06 each relaxed all the atoms, at a fixed lattice. The learned potential PET-MAD proposed the forms. Each defect is in its lowest held charge, and a group such as OH is whole unless a note says otherwise. A layer's band edges are calculated apart, in the same functional on a k-mesh, and lined up by the potential at its inner atoms. They are the bulk material's, and lack a thin layer's confinement, though a monolayer's are those of the lone sheet. A crystal's have r²SCAN's shift from spin–orbit coupling, which nothing else has, and a glass's lie in the tails of its bands. Against 10 measured activation energies of H₂'s reaction with dangling bonds and of the H's loss, with zero-point terms, HSE06 was 0.35 eV off on average (16% of their size). That missed our marks, but beat predicting no change between like cases. The others' mean misses were: HISS 0.36 eV (17%), r²SCAN 0.39 eV (18%). At the Si and Ge of a channel, its barriers counted from H₂ in the gas were on average 0.33 eV too low (21%), and its energies to free an H atom 0.48 eV too high (18%). Some of the measured barriers count from H₂ dissolved in the oxide, which could move that first error by 0.1 eV (6%) either way. Those are all in Si, SiGe, SiC or SiO₂, and no other material's, passivant's or step's energy was checked. r²SCAN's anharmonic X–H stretches were on average 2.6% from 12 measured ones, some of them on free surfaces. That failed our check, as it did no better between like cases than predicting no change. Against 10 measured levels of dangling bonds at Si and SiC under SiO₂, HSE06 was 0.58 eV off on average (28% of the gap). That failed our check, as it did no better between like cases than predicting no change. On Si its +1/0 levels were on average 0.31 eV too low (28%), and its 0/−1 levels 0.13 eV too high (12%). On SiC those of a C adatom over a second-layer C, which may not be the measured centre, were 2.01 eV too high (62%). Against 46 measured levels of main-group defects in bulk crystals, placed in the middle of such stacks' channels, HSE06 gave a value for 43, and was 0.13 eV off on average (7% of the gap). That missed our marks, but beat predicting no change between like cases. Against 24 measured levels of transition metals placed likewise, HSE06 was 0.18 eV off on average (13% of the gap). That passed our check. Against 9 measured levels in insulators, which are less surely assigned, HSE06 gave a value for 7, and was 0.54 eV off on average (8% of the insulator's calculated gap), mostly too low. That missed our marks, but beat predicting no change between like cases. Against 36 measured valence offsets at insulators, HSE06 was 0.73 eV off on average (36% of their size), mostly too low. That missed our marks, but beat predicting no change between like cases. HSE06's isotropic hyperfine couplings were a median of 22% from 9 measured ones. That missed our marks, but beat predicting no change between like cases. For amorphous Al₂O₃ on amorphous InGaZnO₄, the HSE06 barrier for holes from amorphous InGaZnO₄ into amorphous Al₂O₃, as a mean over its interfaces, is 1.21 eV (127%) under one laboratory's measurement, and has the opposite sign, so which side's band edge is the higher is probably wrong here."}, {"for": ["75%: a vacancy of O, with amorphous In₃GaZn₂O₈"], "about": "Plane-wave PAW DFT, with waves that fade out about a cutoff of 510 eV and end at 561, the one k-point (¼, ¼, ¼) and 0.01 eV of Gaussian smearing. The meta-GGA r²SCAN and the screened hybrid HSE06 each relaxed all the atoms, at a fixed lattice. The learned potential PET-MAD proposed the forms. Each defect is in its lowest held charge, and a group such as OH is whole unless a note says otherwise. A layer's band edges are calculated apart, in the same functional on a k-mesh, and lined up by the potential at its inner atoms. They are the bulk material's, and lack a thin layer's confinement, though a monolayer's are those of the lone sheet. A crystal's have r²SCAN's shift from spin–orbit coupling, which nothing else has, and a glass's lie in the tails of its bands. Against 10 measured activation energies of H₂'s reaction with dangling bonds and of the H's loss, with zero-point terms, HSE06 was 0.35 eV off on average (16% of their size). That missed our marks, but beat predicting no change between like cases. The others' mean misses were: HISS 0.36 eV (17%), r²SCAN 0.39 eV (18%). At the Si and Ge of a channel, its barriers counted from H₂ in the gas were on average 0.33 eV too low (21%), and its energies to free an H atom 0.48 eV too high (18%). Some of the measured barriers count from H₂ dissolved in the oxide, which could move that first error by 0.1 eV (6%) either way. Those are all in Si, SiGe, SiC or SiO₂, and no other material's, passivant's or step's energy was checked. r²SCAN's anharmonic X–H stretches were on average 2.6% from 12 measured ones, some of them on free surfaces. That failed our check, as it did no better between like cases than predicting no change. Against 10 measured levels of dangling bonds at Si and SiC under SiO₂, HSE06 was 0.58 eV off on average (28% of the gap). That failed our check, as it did no better between like cases than predicting no change. On Si its +1/0 levels were on average 0.31 eV too low (28%), and its 0/−1 levels 0.13 eV too high (12%). On SiC those of a C adatom over a second-layer C, which may not be the measured centre, were 2.01 eV too high (62%). Against 46 measured levels of main-group defects in bulk crystals, placed in the middle of such stacks' channels, HSE06 gave a value for 43, and was 0.13 eV off on average (7% of the gap). That missed our marks, but beat predicting no change between like cases. Against 24 measured levels of transition metals placed likewise, HSE06 was 0.18 eV off on average (13% of the gap). That passed our check. Against 9 measured levels in insulators, which are less surely assigned, HSE06 gave a value for 7, and was 0.54 eV off on average (8% of the insulator's calculated gap), mostly too low. That missed our marks, but beat predicting no change between like cases. Against 36 measured valence offsets at insulators, HSE06 was 0.73 eV off on average (36% of their size), mostly too low. That missed our marks, but beat predicting no change between like cases. HSE06's isotropic hyperfine couplings were a median of 22% from 9 measured ones. That missed our marks, but beat predicting no change between like cases."}], "members": [{"member": "50%: a vacancy of O, with amorphous InGaZnO₄", "note": "At mid-gap HSE06 has the charge +2 when bare, and 0 with the passivant. With the passivant: In HSE06 these atoms have left their sites in the clean stack, by up to 1.7 Å: in charge 0, Al179. The energies and levels of such a charge include that rearrangement.", "HSE06": 5.94, "HISS": 5.96, "r²SCAN": 7.34}, {"member": "75%: a vacancy of O, with amorphous In₃GaZn₂O₈", "note": "At mid-gap HSE06 has the charge +2 when bare, and 0 with the passivant.", "HSE06": 5.6, "HISS": 5.58, "r²SCAN": 7.03}], "agreement": {"margin": 0.05, "all methods": {"on_each_member's_sign": {"agree": 2, "disagree": 0}, "on_each_pair's_order": {"agree": 1, "disagree": 0}}, "HISS against HSE06": {"on_each_member's_sign": {"agree": 2, "disagree": 0}, "on_each_pair's_order": {"agree": 1, "disagree": 0}, "mean_difference": 0.0, "mean_absolute_difference_as_percent_of_the_mean_size": 0.3, "mean_absolute_difference_in_changes_between_members_as_percent_of_their_mean_size": 11.8}, "r²SCAN against HSE06": {"on_each_member's_sign": {"agree": 2, "disagree": 0}, "on_each_pair's_order": {"agree": 1, "disagree": 0}, "mean_difference": 1.42, "mean_absolute_difference_as_percent_of_the_mean_size": 24.5, "mean_absolute_difference_in_changes_between_members_as_percent_of_their_mean_size": 8.8}}}, {"quantity": "the energy that passivation takes up, in eV, with atoms exchanged with their elements and the Fermi level at mid-gap in the material that each member names", "methods_and_checks": [{"for": ["50%: a vacancy of O, with amorphous InGaZnO₄"], "about": "Plane-wave PAW DFT, with waves that fade out about a cutoff of 510 eV and end at 561, the one k-point (¼, ¼, ¼) and 0.01 eV of Gaussian smearing. The meta-GGA r²SCAN and the screened hybrid HSE06 each relaxed all the atoms, at a fixed lattice. The learned potential PET-MAD proposed the forms. Each defect is in its lowest held charge, and a group such as OH is whole unless a note says otherwise. A layer's band edges are calculated apart, in the same functional on a k-mesh, and lined up by the potential at its inner atoms. They are the bulk material's, and lack a thin layer's confinement, though a monolayer's are those of the lone sheet. A crystal's have r²SCAN's shift from spin–orbit coupling, which nothing else has, and a glass's lie in the tails of its bands. Against 10 measured activation energies of H₂'s reaction with dangling bonds and of the H's loss, with zero-point terms, HSE06 was 0.35 eV off on average (16% of their size). That missed our marks, but beat predicting no change between like cases. The others' mean misses were: HISS 0.36 eV (17%), r²SCAN 0.39 eV (18%). At the Si and Ge of a channel, its barriers counted from H₂ in the gas were on average 0.33 eV too low (21%), and its energies to free an H atom 0.48 eV too high (18%). Some of the measured barriers count from H₂ dissolved in the oxide, which could move that first error by 0.1 eV (6%) either way. Those are all in Si, SiGe, SiC or SiO₂, and no other material's, passivant's or step's energy was checked. r²SCAN's anharmonic X–H stretches were on average 2.6% from 12 measured ones, some of them on free surfaces. That failed our check, as it did no better between like cases than predicting no change. Against 10 measured levels of dangling bonds at Si and SiC under SiO₂, HSE06 was 0.58 eV off on average (28% of the gap). That failed our check, as it did no better between like cases than predicting no change. On Si its +1/0 levels were on average 0.31 eV too low (28%), and its 0/−1 levels 0.13 eV too high (12%). On SiC those of a C adatom over a second-layer C, which may not be the measured centre, were 2.01 eV too high (62%). Against 46 measured levels of main-group defects in bulk crystals, placed in the middle of such stacks' channels, HSE06 gave a value for 43, and was 0.13 eV off on average (7% of the gap). That missed our marks, but beat predicting no change between like cases. Against 24 measured levels of transition metals placed likewise, HSE06 was 0.18 eV off on average (13% of the gap). That passed our check. Against 9 measured levels in insulators, which are less surely assigned, HSE06 gave a value for 7, and was 0.54 eV off on average (8% of the insulator's calculated gap), mostly too low. That missed our marks, but beat predicting no change between like cases. Against 36 measured valence offsets at insulators, HSE06 was 0.73 eV off on average (36% of their size), mostly too low. That missed our marks, but beat predicting no change between like cases. HSE06's isotropic hyperfine couplings were a median of 22% from 9 measured ones. That missed our marks, but beat predicting no change between like cases. For amorphous Al₂O₃ on amorphous InGaZnO₄, the HSE06 barrier for holes from amorphous InGaZnO₄ into amorphous Al₂O₃, as a mean over its interfaces, is 1.21 eV (127%) under one laboratory's measurement, and has the opposite sign, so which side's band edge is the higher is probably wrong here."}, {"for": ["75%: a vacancy of O, with amorphous In₃GaZn₂O₈"], "about": "Plane-wave PAW DFT, with waves that fade out about a cutoff of 510 eV and end at 561, the one k-point (¼, ¼, ¼) and 0.01 eV of Gaussian smearing. The meta-GGA r²SCAN and the screened hybrid HSE06 each relaxed all the atoms, at a fixed lattice. The learned potential PET-MAD proposed the forms. Each defect is in its lowest held charge, and a group such as OH is whole unless a note says otherwise. A layer's band edges are calculated apart, in the same functional on a k-mesh, and lined up by the potential at its inner atoms. They are the bulk material's, and lack a thin layer's confinement, though a monolayer's are those of the lone sheet. A crystal's have r²SCAN's shift from spin–orbit coupling, which nothing else has, and a glass's lie in the tails of its bands. Against 10 measured activation energies of H₂'s reaction with dangling bonds and of the H's loss, with zero-point terms, HSE06 was 0.35 eV off on average (16% of their size). That missed our marks, but beat predicting no change between like cases. The others' mean misses were: HISS 0.36 eV (17%), r²SCAN 0.39 eV (18%). At the Si and Ge of a channel, its barriers counted from H₂ in the gas were on average 0.33 eV too low (21%), and its energies to free an H atom 0.48 eV too high (18%). Some of the measured barriers count from H₂ dissolved in the oxide, which could move that first error by 0.1 eV (6%) either way. Those are all in Si, SiGe, SiC or SiO₂, and no other material's, passivant's or step's energy was checked. r²SCAN's anharmonic X–H stretches were on average 2.6% from 12 measured ones, some of them on free surfaces. That failed our check, as it did no better between like cases than predicting no change. Against 10 measured levels of dangling bonds at Si and SiC under SiO₂, HSE06 was 0.58 eV off on average (28% of the gap). That failed our check, as it did no better between like cases than predicting no change. On Si its +1/0 levels were on average 0.31 eV too low (28%), and its 0/−1 levels 0.13 eV too high (12%). On SiC those of a C adatom over a second-layer C, which may not be the measured centre, were 2.01 eV too high (62%). Against 46 measured levels of main-group defects in bulk crystals, placed in the middle of such stacks' channels, HSE06 gave a value for 43, and was 0.13 eV off on average (7% of the gap). That missed our marks, but beat predicting no change between like cases. Against 24 measured levels of transition metals placed likewise, HSE06 was 0.18 eV off on average (13% of the gap). That passed our check. Against 9 measured levels in insulators, which are less surely assigned, HSE06 gave a value for 7, and was 0.54 eV off on average (8% of the insulator's calculated gap), mostly too low. That missed our marks, but beat predicting no change between like cases. Against 36 measured valence offsets at insulators, HSE06 was 0.73 eV off on average (36% of their size), mostly too low. That missed our marks, but beat predicting no change between like cases. HSE06's isotropic hyperfine couplings were a median of 22% from 9 measured ones. That missed our marks, but beat predicting no change between like cases."}], "members": [{"member": "50%: a vacancy of O, with amorphous InGaZnO₄", "note": "At mid-gap HSE06 has the charge +2 when bare, and 0 with the passivant. With the passivant: In HSE06 these atoms have left their sites in the clean stack, by up to 1.7 Å: in charge 0, Al179. The energies and levels of such a charge include that rearrangement.", "HSE06": -4.39, "HISS": -4.66, "r²SCAN": -5.63}, {"member": "75%: a vacancy of O, with amorphous In₃GaZn₂O₈", "note": "At mid-gap HSE06 has the charge +2 when bare, and 0 with the passivant.", "HSE06": -4.05, "HISS": -4.29, "r²SCAN": -5.32}], "agreement": {"margin": 0.05, "all methods": {"on_each_member's_sign": {"agree": 2, "disagree": 0}, "on_each_pair's_order": {"agree": 1, "disagree": 0}}, "HISS against HSE06": {"on_each_member's_sign": {"agree": 2, "disagree": 0}, "on_each_pair's_order": {"agree": 1, "disagree": 0}, "mean_difference": -0.255, "mean_absolute_difference_as_percent_of_the_mean_size": 6.0, "mean_absolute_difference_in_changes_between_members_as_percent_of_their_mean_size": 8.8}, "r²SCAN against HSE06": {"on_each_member's_sign": {"agree": 2, "disagree": 0}, "on_each_pair's_order": {"agree": 1, "disagree": 0}, "mean_difference": -1.26, "mean_absolute_difference_as_percent_of_the_mean_size": 29.7, "mean_absolute_difference_in_changes_between_members_as_percent_of_their_mean_size": 8.8}}}]}